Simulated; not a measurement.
{"formula": "Y2Rh12Si7", "space_group": "P-3", "property": "relaxed structure and formation energy", "method": {"name": "r²SCAN", "program": "dft", "known_error": "On alloys and other crystals with few anions or none in our tests, it missed measured formation enthalpies by 0.05 eV per atom and volumes by 1.5% on average. Its competing phases and elements may have used any of our builds. Put on one zero, their energies agreed within 0.13 meV per atom in nine of ten, but about one magnetic run in fifty ended in another state."}, "notes": ["A learned potential took the relaxation's first steps, and DFT finished it. No distortion of lower symmetry was looked for, except any that an order of spins or orbitals brings, so the crystal may be unstable against one.", "The hull is built from a list of measured and predicted phases of these elements, in the same method. Most of those were relaxed by a learned potential and then loosely by DFT, which in a few left the potential's cell as it was.", "In our tests the cohesive energies of 22 transition metals missed by 0.4 eV per atom on average, and a compound carries its elements' errors in proportion.", "The states at the Fermi level are averaged over about 0.1 eV.", "A label such as Rh1 counts that element's sites, in the structure's order.", "The formation energy is relative to hcp Y (ferromagnetic in r²SCAN, unlike the real metal; the moments lower that metal by about 40 meV per Y atom), fcc Rh and diamond Si.", "Our list of phases has no other structure of this formula, so none was compared."], "values": {"formation_energy_eV_per_atom": -1.022, "energy_above_hull_meV_per_atom": 0, "cohesive_energy_eV_per_atom": 6.08, "band_gap_eV": 0.0, "states_at_fermi_level_per_eV_per_atom": 0.3, "unenhanced_sommerfeld_coefficient_mJ_per_K2_per_mol_of_atoms": 0.7, "density_g_per_cm3": 8.63, "volume_Å3_per_atom": 14.75, "magnetic_order": "none", "dimensions_of_bonding": 3, "is_polar": false, "nearest_neighbours_Å": {"Rh–Si": 2.36, "Y–Si": 3.07}, "neighbours": {"Y": "6 Si at 3.07 Å and 12 Rh at 3.08 to 3.42 Å", "Rh1": "4 Si at 2.38 to 2.49 Å, 5 Rh at 2.74 to 2.84 Å and 3 Y (1 at 3.08, 1 at 3.09 and 1 at 3.42 Å)", "Rh2": "4 Si at 2.36 to 2.46 Å, 7 Rh at 2.74 to 2.94 Å and 1 Y at 3.39 Å", "Si1": "6 Rh at 2.39 Å", "Si2": "7 Rh at 2.36 to 2.49 Å and 2 Y at 3.07 Å"}, "shortest_distances_of_other_pairs_Å": {"Si–Si": 3.59, "Y–Y": 3.83}, "lowest_mixture_of_other_formulas": [{"formula": "YRh6Si4", "space_group": "P-6m2", "share_of_atoms": 0.786, "formation_energy_eV_per_atom": -1.048, "structure_is_from": "Alexandria"}, {"formula": "YRh4Si2", "space_group": "Pnma", "share_of_atoms": 0.167, "formation_energy_eV_per_atom": -1.0, "structure_is_by_analogy": true}, {"formula": "Rh", "share_of_atoms": 0.048}], "energy_above_that_mixture_meV_per_atom": -32}, "structure": {"cell": {"a": 9.66, "c": 3.833}, "sites": [["Y", "2d", "1/3", "2/3", 0.249], ["Rh", "6g", 0.0626, 0.4431, 0.7483], ["Rh", "6g", 0.1191, 0.2622, 0.2441], ["Si", "1a", 0, 0, 0], ["Si", "6g", 0.1098, 0.7098, 0.7485]], "relaxed_in": "r²SCAN", "before_relaxation": {"source": "a calculated one from the Alexandria database", "space_group": "P-3", "cell": {"a": 9.735, "c": 3.856}, "sites": [["Y", "2d", "1/3", "2/3", 0.2493], ["Rh", "6g", 0.0631, 0.4438, 0.7484], ["Rh", "6g", 0.1188, 0.2621, 0.2451], ["Si", "1a", 0, 0, 0], ["Si", "6g", 0.1108, 0.7103, 0.7491]]}}, "notes_on_the_results": {"notes": ["The relaxed crystal is itself among the listed phases, one from Alexandria.", "No lower state came from starting with parallel spins."]}, "run_times": {"relaxation_and_ground_state": ["The learned potential PET-MAD, first guess at the structure, which DFT may not use (21 atoms): 19 s on 4 vCPUs (AMD EPYC).", "r²SCAN single point (21 atoms, 36 k-points, spin-polarised): 17 s on 4 vCPUs (AMD EPYC).", "r²SCAN single point, 4 runs (21 atoms): from 6 s (144 k-points, light settings) to 13 s (144 k-points, spin-polarised, light settings) on 16 vCPUs (AMD EPYC), summing to 42 s.", "r²SCAN relaxation (21 atoms, 144 k-points, 5 steps): 20 s on 16 vCPUs (AMD EPYC).", "r²SCAN single point with band energies (21 atoms, 160 k-points, bands at 128 k-points): 22 s on 16 vCPUs (AMD EPYC).", "Together these used 25 vCPU-minutes."]}}